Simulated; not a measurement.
{"formula": "Ag5(PO4)Se", "space_group": "P4/nmm", "property": "Bader charges", "method": {"name": "r²SCAN, with Bader's analysis of the density", "program": "our DFT code", "known_error": "In our tests on over 100 crystals, our DFT code's and VASP's mean charges of an element differed by 0.01 e in the median, and by about 0.3 e at most, in perchlorates, where our DFT code's match a calculation with all the electrons."}, "notes": ["Sites are numbered by element in the order of the structure's list, and are given only where an element's atoms differ by 0.05 e or more.", "A Bader charge is not an oxidation state: in a salt it's usually smaller, and in an alloy it also counts how the atoms share the space.", "Our own script averages the atoms' charges, and gives any maximum of the density on a bond between two like atoms of a non-metal or metalloid to those atoms.", "The remaining notes are on the crystal's structure and ground state.", "r²SCAN puts Cu's and Ag's filled d levels too high, so such a compound's gap is typically 0.8 to 1.5 eV too narrow, and can close."], "values": {"mean_charges_e": {"Ag": 0.49, "P": 3.84, "O": -1.47, "Se": -0.42}, "charges_of_unlike_sites_e": {"Ag1": 0.59, "Ag2": 0.47}, "mean_basin_volumes_Å3": {"Ag": 18.9, "P": 2.8, "O": 12.9, "Se": 22.9}}, "structure": {"origin_choice": 2, "cell": {"a": 6.872, "c": 7.29}, "sites": [["Ag", "2c", 0.25, 0.25, 0.0308], ["Ag", "8j", 0.032, 0.032, 0.3053], ["P", "2a", 0.75, 0.25, 0], ["O", "8i", 0.25, 0.5656, 0.8775], ["Se", "2c", 0.25, 0.25, 0.5082]], "relaxed_in": "r²SCAN", "starting_structure": "a calculated one from the Materials Project"}, "ground_state": {"method": "r²SCAN", "program": "our DFT code", "energy_above_hull_meV_per_atom": 0, "magnetic_order": "none"}, "run_times": {"this_property": ["Our DFT code, r²SCAN single point with Bader charges (22 atoms, 108 k-points): 40 s on 4 vCPUs (AMD EPYC)."]}}